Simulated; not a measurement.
{"formula": "La2CF", "space_group": "R3m", "property": "Bader charges", "method": {"name": "r²SCAN, with Bader's analysis of the density", "program": "our DFT code", "known_error": "In our tests on over 100 crystals, our DFT code's and VASP's mean charges of an element differed by 0.01 e in the median, and by about 0.3 e at most, in perchlorates, where our DFT code's match a calculation with all the electrons."}, "notes": ["Sites are numbered by element in the order of the structure's list, and are given only where an element's atoms differ by 0.05 e or more.", "A Bader charge is not an oxidation state: in a salt it's usually smaller, and in an alloy it also counts how the atoms share the space.", "Our own script averages the atoms' charges, and gives any maximum of the density on a bond between two like atoms of a non-metal or metalloid to those atoms.", "Electrons between the atoms, as in an electride, count as an atom's unless the density has a maximum there."], "caution": "The crystal's structure or ground state is in some doubt; see the notes after the results.", "structure": {"cell": {"a": 3.71, "c": 20.054}, "sites": [["La", "3a", 0, 0, 0], ["La", "3a", 0, 0, 0.188], ["C", "3a", 0, 0, 0.5935], ["F", "3a", 0, 0, 0.4239]], "relaxed_in": "r²SCAN", "starting_structure": "a calculated one from the Alexandria database"}, "values": {"mean_charges_e": {"La": 1.45, "C": -1.99, "F": -0.91}, "charges_of_unlike_sites_e": {"La1": 1.48, "La2": 1.42}, "mean_basin_volumes_Å3": {"La": 23.3, "C": 17.4, "F": 15.6}}, "ground_state": {"method": "r²SCAN", "program": "our DFT code", "energy_above_hull_meV_per_atom": 69, "magnetic_order": "none"}, "notes_on_the_results": {"notes": ["The remaining notes are on the crystal's structure and ground state.", "Another structure of this formula, one built by analogy in space group R-3m, lies 65 meV per atom below the crystal."]}, "run_times": {"this_property": ["Our DFT code, r²SCAN single point with Bader charges (4 atoms, 2,916 k-points): 33 s on 4 vCPUs (Intel Xeon)."]}}